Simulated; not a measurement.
{"formula": "Ba2OS", "space_group": "Pmn2_1", "property": "lattice thermal conductivity", "of": {"temperature_K": 300}, "method": {"name": "the phonons' Boltzmann equation with three-phonon, four-phonon and isotope scattering, and wave-like tunnelling between branches, on forces from r²SCAN+rVV10", "program": "The DFT code, phono3py 4.13 and FourPhonon 1.3, with our own scripts for the force constants", "known_error": "In our test of r²SCAN near 300 K on 7 crystals with such strongly damped phonons, it was typically a factor of 1.4 from the measured value, and mostly too low."}, "notes": ["The crystal is taken as perfectly ordered, and any mixing of its elements on one kind of site, as in a solid solution, would usually lower the conductivity, and greatly if their masses differ widely.", "The conductivity is a mean over directions, for the perfect lattice as it is at 0 K, whether or not that survives to this temperature.", "The force constants were fitted to the forces in 178 randomly displaced supercells, with Born charges found by perturbation theory with r²SCAN.", "The strongest bonds set the cubic forces' share, which says little of a loosely held atom.", "The carriers' medians are weighted by the heat that each mode carries, and that of the free path needn't be the product of the other two. These medians follow whichever modes still carry the heat, so more scattering can raise them.", "Branches are counted from the lowest at each wavevector.", "The phonons' mesh has 1,309 wavevectors, and a listed mode's share of the heat is that of all its equivalent wavevectors together. The modes nearest Γ also stand for the longer waves that the mesh misses, so their shares, and those of the lowest frequencies, depend on the mesh.", "Tunnelling between branches is in the conductivity, and is left out of the shares of the heat and of the medians.", "An element's sites are numbered in the order in which the structure lists them.", "Wavevectors q are in the reciprocal axes of the conventional cell.", "The remaining notes are on the crystal's structure and ground state.", "The gap in r²SCAN+rVV10 is typically 20 to 30% too narrow, by our tests."], "caution": "Some of these results are doubtful; see the notes after them.", "structure": {"cell": {"a": 4.083, "b": 8.37, "c": 6.304}, "sites": [["Ba", "2a", 0, 0.0867, 0], ["Ba", "2a", 0, 0.6505, 0.0547], ["O", "2a", 0, 0.1193, 0.5964], ["S", "2a", 0, 0.6364, 0.5616]], "relaxed_in": "r²SCAN+rVV10", "starting_structure": "a calculated one from the Open Quantum Materials Database"}, "values": {"conductivity_W_per_m_K": 2.1, "conductivity_by_axis_W_per_m_K": {"a": 2.5, "b": 1.8, "c": 1.9}, "isotopically_pure_conductivity_W_per_m_K": 2.1, "conductivity_in_100_nm_grains_W_per_m_K": 1.7, "conductivity_by_axis_within_one_100_nm_grain_W_per_m_K": {"a": 2.1, "b": 1.4, "c": 1.5}, "frequency_below_which_heat_is_carried_in_100_nm_grains_cm-1": {"50%": 54, "90%": 117}, "percent_of_heat_by_the_lowest_three_branches_in_100_nm_grains": 55, "lattice_thermal_diffusivity_mm2_per_s": 1.4, "isochoric_heat_capacity_MJ_per_m3_K": 1.46, "heat_carriers": {"median_free_path_nm": 12, "median_speed_km_per_s": 1.8, "median_lifetime_ps": 7.4, "percent_of_heat_capacity_that_carries_half_the_heat": 2.9}, "frequency_below_which_heat_is_carried_cm-1": {"50%": 47, "90%": 101}, "percent_of_heat_by_frequency_cm-1": {"0 to 20": 13, "20 to 40": 26, "40 to 60": 26, "60 to 80": 14, "80 to 100": 10, "100 to 120": 3, "120 to 140": 2, "140 to 160": 0, "160 to 180": 1, "over 180": 5}, "percent_of_heat_by_branch": {"1": 24, "2": 21, "3": 18, "4": 6, "5": 4, "6": 6, "7 to 24": 21}, "modes_that_carry_the_most_heat": [{"branch": 3, "at": "q = (0, 1/7, 1/11)", "equivalent_wavevectors": 4, "frequency_cm-1": 31, "speed_km_per_s": 4.1, "lifetime_ps": 34, "percent_of_heat": 3.0}, {"branch": 1, "at": "q = (0, 0, 1/11)", "equivalent_wavevectors": 2, "frequency_cm-1": 10, "speed_km_per_s": 2.0, "lifetime_ps": 180, "percent_of_heat": 1.9}, {"branch": 3, "at": "q = (1/17, 0, 1/11)", "equivalent_wavevectors": 4, "frequency_cm-1": 27, "speed_km_per_s": 3.9, "lifetime_ps": 25, "percent_of_heat": 1.8}, {"branch": 3, "at": "q = (0, 1/7, 0)", "equivalent_wavevectors": 2, "frequency_cm-1": 25, "speed_km_per_s": 4.3, "lifetime_ps": 28, "percent_of_heat": 1.7}, {"branch": 2, "at": "q = (0, 0, 1/11)", "equivalent_wavevectors": 2, "frequency_cm-1": 10, "speed_km_per_s": 2.0, "lifetime_ps": 150, "percent_of_heat": 1.6}, {"branch": 1, "at": "q = (1/17, 0, 0)", "equivalent_wavevectors": 2, "frequency_cm-1": 9, "speed_km_per_s": 2.0, "lifetime_ps": 160, "percent_of_heat": 1.6}, {"branch": 2, "at": "q = (1/17, 1/7, 0)", "equivalent_wavevectors": 4, "frequency_cm-1": 17, "speed_km_per_s": 2.2, "lifetime_ps": 61, "percent_of_heat": 1.6}, {"branch": 1, "at": "q = (1/17, 1/7, 0)", "equivalent_wavevectors": 4, "frequency_cm-1": 15, "speed_km_per_s": 2.0, "lifetime_ps": 72, "percent_of_heat": 1.4}], "heat_capacity_weighted_anharmonic_linewidth_percent_of_frequency": 4.4, "cubic_forces_at_classical_thermal_displacements_percent_of_harmonic": 19, "four_phonon_percent_of_heat_carrying_phonons_scattering": 11, "tunnelling_percent_of_conductivity": 9}, "ground_state": {"method": "r²SCAN+rVV10", "program": "dft", "energy_above_hull_meV_per_atom": 78, "magnetic_order": "none"}, "notes_on_the_results": {"notes": ["The conductivity would be 12% higher without four-phonon scattering, and 1% lower in the relaxation-time approximation.", "Our own correction for the longest sound waves, which phono3py's mesh samples poorly, gives 8% of the conductivity.", "The grains' walls are taken to scatter every phonon. The conductivity in grains includes 0.19 W/(m K) of tunnelling, which was calculated again with the walls' scattering added to the modes' widths. The values by axis within one grain include tunnelling.", "Tunnelling isn't calculated again for the mean values without four-phonon scattering and with one isotope of each element, but is held at 0.19 W/(m K).", "By the fitted force constants, the lowest optical mode at Γ is 49 cm⁻¹, moving the atoms mostly along a, with 95% of its kinetic energy on Ba (95% on Ba2); and the lowest mode of the waves that double the cell, at q = (0, 1/2, 0), is 31 cm⁻¹, moving the atoms mostly along a, with 95% of its kinetic energy on Ba (83% on Ba2 and 12% on Ba1). Under 40 cm⁻¹ the fit can be off by tens of cm⁻¹, and can hide a weak instability. A mode can be low because its atoms are heavy, so these shares needn't show which atom is held most loosely.", "At 300 K its phonons are strongly damped. Heat then also shifts their frequencies, which is left out, and can change the value by a third or more.", "A separate calculation of its harmonic spectrum, by frozen waves, found no imaginary mode at its own wavevectors."]}, "run_times": {"this_property": ["Drawing of randomly displaced supercells: 1 s on 4 vCPUs (Intel Xeon).", "r²SCAN+rVV10 single point, 90 runs: from 11 s (24 atoms, 4 k-points) to 27 s (24 atoms, 12 k-points) on 4 vCPUs (Intel Xeon), summing to 26 min.", "r²SCAN+rVV10 single point, 92 runs: from 4 s to 24 s (both of those: 40 atoms, 4 k-points) on 16 vCPUs, summing to 14 min.", "r²SCAN DFPT permittivity and Born charges with their ground state (8 atoms, 80 k-points, further k-points of its own for the field's response): 18 s on 16 vCPUs (Intel Xeon).", "phono3py and FourPhonon, phonon Boltzmann transport with three-phonon scattering and randomly sampled four-phonon processes, after a fit of force constants to given forces (8 atoms, 1,309 three-phonon q-points): 4.1 min on 16 vCPUs (AMD EPYC).", "Together these used 6.6 vCPU-hours."]}}